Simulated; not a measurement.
{"formula": "CdMnSe2", "space_group": "P3m1", "property": "magnetic ordering temperature, exchange couplings and magnons", "method": {"name": "r²SCAN linear response, with a classical Monte Carlo", "program": "The DFT code and UppASD 6.0.2", "known_error": "On insulators it came within a fifth of the measured ordering temperature for 10 of 16 in our first test, but within a quarter for only 3 of 11 in a second, where it gave 0.5 to 5 times the measured one."}, "notes": ["These values belong to the calculated collinear order, which may well not be the real one, and another order would have others.", "The spins are turned slightly, with all the electrons free to relax, and the energy is mapped on E = −Σ J e·e over pairs of unit vectors, so a positive J favours parallel spins.", "The response is on a k-mesh of 54 points, with 172 empty bands and a smearing of 0.05 eV.", "The model leaves out anisotropy, which can hold a collinear order against a small gain.", "The Curie–Weiss temperature is much rougher than an ordering temperature, and can have the wrong sign where couplings compete.", "A coupling's neighbours are the number of such pairs that an atom of its first site has, on average.", "With the same couplings, quantum spins S would have mean-field and Curie–Weiss temperatures (S + 1)/S times as large as these classical ones.", "For Cr, Mn, Fe and Ni, r²SCAN's couplings are about 1.1 to 1.7 times too strong (judging by Alaei et al., arXiv:2504.15764). Classical spins order too low, which partly hides that in the temperature.", "The remaining notes are on the crystal's structure and ground state.", "Without a U, the gap in r²SCAN+rVV10 of a compound with moments on an open d shell can be several times too narrow.", "r²SCAN+rVV10 can choose the wrong magnetic order, or give one to a crystal that really has none."], "caution": "Some of these results are doubtful; see the notes after them.", "structure": {"cell": {"a": 4.215, "c": 6.898}, "sites": [["Cd", "1a", 0, 0, 0], ["Mn", "1b", "1/3", "2/3", 0.4915], ["Se", "1a", 0, 0, 0.3829], ["Se", "1b", "1/3", "2/3", 0.8577]], "relaxed_in": "r²SCAN+rVV10", "starting_structure": "a calculated one from the Materials Project"}, "values": {"neel_temperature_K": null, "mean_field_temperature_K": null, "curie_weiss_temperature_K": -353, "model_keeps_the_order": false, "magnon_bandwidth_meV": null, "mean_spins_with_what_they_induce_μB": {"Mn": 4.9}, "chief_couplings": [{"pair": "Mn–Mn", "distance_Å": 4.22, "neighbours": 6, "spins": "67% opposed", "J_meV": -14.3}, {"pair": "Mn–Mn", "distance_Å": 7.3, "neighbours": 2, "spins": "parallel", "J_meV": 0.33}, {"pair": "Mn–Mn", "distance_Å": 7.3, "neighbours": 4, "spins": "half opposed", "J_meV": 0.23}, {"pair": "Mn–Mn", "distance_Å": 8.08, "neighbours": 12, "spins": "67% opposed", "J_meV": -0.5}]}, "ground_state": {"method": "r²SCAN+rVV10", "program": "dft", "energy_above_hull_meV_per_atom": 23, "magnetic_order": "antiferromagnetic"}, "notes_on_the_results": {"notes": ["In this calculation it is an insulator.", "All of one atom's couplings add up to: Mn +33.3 meV. In such a sum each counts as positive where it favours this order. The model fades them out between 7 and 14 Å, and each sum is of the faded ones, though the chief couplings are given whole. Pairs that the crystal's symmetry relates have different couplings in this order, which no Heisenberg model on a rigid lattice would give. One cause may be that the order strains the cell, so that the pairs' lengths differ from those listed by up to 0.02 Å. The couplings are therefore averaged, and then add up to: Mn +30.2 meV. In the model, parallel spins lie 61 meV per spin above this order, with the structure held.", "Cooled in UppASD, the model ends in a spiral or canted state, 8.2 meV per spin below this order. That gain is 35.1% of the cooled state's energy. In that state the Mn–Mn pairs at 4.22 Å that are parallel in this order have a mean cosine of −0.50, and the Mn–Mn pairs at 4.22 Å that are opposed in this order have a mean cosine of −0.50. That is for the averaged couplings. With those that were calculated, a small turn lowers this order's energy markedly, so a canted state or another order may lie lower.", "In a classical Monte Carlo (UppASD) the cooled state orders at 79 K, against 180 K in mean field. Since that state isn't the collinear order that was calculated, neither of its temperatures is given as a value. Couplings from small turns may not hold so far from the calculated order, so they suggest only that turning some spins would lower it.", "The remaining notes are on the crystal's structure and ground state.", "A non-collinear magnetic order, of which none was calculated, is likely to be lower.", "In its magnetic order, a distortion strains the crystal by up to 0.2%, which is averaged out in the structure that is given."]}, "run_times": {"this_property": ["r²SCAN single point (16 atoms, 36 k-points, spin-polarised, light settings): 43 s on 4 vCPUs (Intel Xeon).", "r²SCAN single point with exchange couplings (16 atoms, 54 k-points, spin-polarised): 10 min on 16 vCPUs (Intel Xeon).", "UppASD, classical Heisenberg Monte Carlo temperature scan with the model's ground state (4 spins and 200 couplings per cell, supercells of some thousands of spins): 25 s on 16 vCPUs (Intel Xeon).", "Together these used 2.9 vCPU-hours."]}}